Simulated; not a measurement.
{"formula": "LaPO4", "space_group": "P2_1/c", "property": "relaxed structure and ground state", "method": {"name": "r²SCAN+D3", "program": "dft", "in_general": "The crystal is relaxed with density functional theory in a plane-wave PAW code, using r²SCAN+D3, with spin. That is r²SCAN, a meta-GGA functional, with the D3(BJ) correction for dispersion forces. DFT starts from a learned potential's guess (PET-MAD or PET-OMat) where that lies near the starting structure, and from the starting structure too where the guess goes far. A few collinear magnetic orders are tried wherever a moment survives, and the relaxation keeps the starting symmetry unless such an order lowers it. All this is at 0 K, for perfectly ordered crystals, without zero-point energy, spin–orbit coupling or a Hubbard U. D3 adds an attraction between pairs of atoms, whose strength goes by their elements and their numbers of neighbours. It is used with Becke–Johnson damping and without its three-body term. D4 has one, but its pair terms differ too, since they depend on charges and have other fitted numbers. In the binding between layers, chains or molecules, that difference outweighed the triples in about half of 38 crystals that we compared. For some elements the pairs' strength can change abruptly with the number of neighbours, which put steps of up to 75 meV per atom in the energies of their measured crystals as we scaled the cells. Such steps turned up with Cr, Mn, Fe, Co, Ni, Ge, Mo, Tc, Ru, Pd, In, Sn, W, Re, Tl and Pb, though seldom with some of them."}, "values": {"volume_Å3_per_atom": 12.72, "density_g_per_cm3": 5.09, "formation_energy_eV_per_atom": -3.337, "band_gap_eV": 5.44, "least_direct_gap_eV": 5.46, "magnetic_order": "none"}, "structure": {"cell": {"a": 6.494, "b": 7.071, "c": 8.279, "beta": 126.6}, "sites": [["La", "4e", 0.1795, 0.1603, 0.2814], ["P", "4e", 0.309, 0.6644, 0.1956], ["O", "4e", 0.1177, 0.6683, 0.6197], ["O", "4e", 0.1976, 0.5079, 0.2515], ["O", "4e", 0.3285, 0.6086, 0.0253], ["O", "4e", 0.4161, 0.2155, 0.1282]], "relaxed_in": "r²SCAN+D3", "starting_structure": "a measured one from the Crystallography Open Database", "before_relaxation": {"space_group": "P2_1/c", "cell": {"a": 6.503, "b": 7.071, "c": 8.28, "beta": 126.59}, "sites": [["La", "4e", 0.1809, 0.1603, 0.2815], ["P", "4e", 0.3074, 0.6639, 0.1953], ["O", "4e", 0.1165, 0.6685, 0.6201], ["O", "4e", 0.1974, 0.5077, 0.2497], ["O", "4e", 0.327, 0.6071, 0.0252], ["O", "4e", 0.4176, 0.2168, 0.1277]]}}, "measured": ["Measured at an unlisted temperature: a = 6.503 Å, b = 7.071 Å, c = 8.280 Å and β = 126.59° (Ni et al., American Mineralogist 80, 21, 1995; COD 9001647). The relaxed volume is 0.2% smaller. In the measured cell, the relaxed fractional coordinates put every atom within 0.02 Å of its measured place."], "notes_on_the_results": {"notes": ["Relaxed LaPO₄: space group P2_1/c, 24 atoms in the primitive cell, 12.72 Å³ per atom, 5.09 g/cm³", "Neighbours: La has 9 O at 2.47 to 2.78 Å [1 more O at 3.16 Å]. P has 4 O (1 at 1.53, 2 at 1.54 and 1 at 1.55 Å). O1 has 1 P at 1.55 Å and 3 La (1 at 2.59, 1 at 2.67 and 1 at 2.78 Å). O2 has 1 P at 1.54 Å and 2 La at 2.48 and 2.54 Å. O3 has 1 P at 1.54 Å and 2 La at 2.51 and 2.61 Å. O4 has 1 P at 1.53 Å and 2 La at 2.47 and 2.54 Å.", "Formation energy: −3.337 eV per atom, from double hcp La (space group P6_3/mmc), black P (space group Cmce; measured enthalpies start from red P or else from white P, which lies higher) and O₂ molecules.", "Magnetism: no moments survive from a start with parallel spins.", "Band gap (r²SCAN+D3): 5.44 eV, indirect, from the zone-boundary point k = (0.5, 0, 0) to a point near k = (0.32, 0, −0.38). The least direct gap is 5.46 eV, at the zone-boundary point k = (0.5, 0, 0). Here k is in the reciprocal axes of the conventional cell."]}, "run_times": {"this_calculation": ["r²SCAN+D3 single point, 2 runs (24 atoms): 9 s (126 k-points) and 23 s (36 k-points, spin-polarised) on 16 vCPUs (Intel Xeon).", "r²SCAN+D3 relaxation (24 atoms, 36 k-points, 8 steps): 24 s on 16 vCPUs (Intel Xeon).", "r²SCAN+D3 single point with band energies, 2 runs (24 atoms, 36 k-points): 13 s (bands at 28 k-points) and 17 s (bands at 100 k-points) on 16 vCPUs (Intel Xeon).", "s-dftd3, D3 dispersion energies at several volumes (24 atoms): 2 s on 4 vCPUs (AMD EPYC).", "Together these used 23 vCPU-minutes."]}}